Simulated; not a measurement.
{"formula": "Ca2Cr3O8", "space_group": "P-1", "property": "effective masses", "method": {"name": "r²SCAN+U without spin–orbit coupling or phonons, as the bare bands' conductivity masses, averaged over each edge's carriers at 300 K", "program": "The DFT code and BoltzTraP2 26.3.1"}, "notes": ["A carrier's mass is the harmonic mean over directions.", "The distance to the next band is the least at one k-point, among the states within 0.1 eV of the edge.", "A density-of-states mass is that of one band with both spins which would hold as many carriers.", "The moments are held in their order, which a real crystal may have lost at 300 K. Another order, even of nearly the same energy, can halve or double a heavy mass.", "These masses can depend strongly on the U, and with the same U two codes differed by a quarter in one of our tests. Real carriers in such a crystal may hop as small polarons, which are left out.", "Coordinates of k are in the reciprocal axes of the conventional cell.", "The remaining notes are on the crystal's structure and ground state.", "r²SCAN+U can choose the wrong magnetic order, or give one to a crystal that really has none.", "With a U, an order of the d orbitals can distort a crystal far more than it really does."], "caution": "Some of these results are doubtful; see the notes after them.", "structure": {"cell": {"a": 4.985, "b": 5.915, "c": 6.242, "alpha": 61.92, "beta": 72.04, "gamma": 89.63}, "sites": [["Ca", "2i", 0.1707, 0.723, 0.5475], ["Cr", "1a", 0, 0, 0], ["Cr", "2i", 0.4896, 0.2631, 0.9958], ["O", "2i", 0.1051, 0.6841, 0.1921], ["O", "2i", 0.1124, 0.1176, 0.2048], ["O", "2i", 0.408, 0.0969, 0.8022], ["O", "2i", 0.4621, 0.5917, 0.7924]], "relaxed_in": "r²SCAN+U (U = 1 eV on Cr)", "starting_structure": "a calculated one from the Alexandria database"}, "values": {"electron_mass_mₑ": 3.6, "electron_masses_by_direction_mₑ": {"at 11° from [01−1]": 2.0, "at 15° from the normal to the bc plane": 4.8, "at 9° from [111]": 8.8}, "electron_density_of_states_mass_mₑ": 2.4, "effective_density_of_conduction_states_at_300_K_per_cm3": 9.1e+19, "conduction_bottom_at": "zone-boundary point k = (0.5, 0, 0)", "distance_to_the_next_conduction_band_of_its_spin_eV": 0.35, "distance_to_the_conduction_bottom_of_the_other_spin_eV": 1.82, "hole_mass_mₑ": 3.6, "hole_masses_by_direction_mₑ": {"at 13° from b": 1.8, "at 8° from the normal to the ab plane": 6.2, "at 11° from a": 8.5}, "hole_density_of_states_mass_mₑ": 4.8, "effective_density_of_valence_states_at_300_K_per_cm3": 2.6e+20, "valence_top_at": "near k = (−0.08, 0.6, 0.22)", "distance_to_the_next_valence_band_of_its_spin_eV": 0.16, "distance_to_the_valence_top_of_the_other_spin_eV": 1.09}, "ground_state": {"method": "r²SCAN+U", "program": "dft", "energy_above_hull_meV_per_atom": 63, "magnetic_order": "ferromagnetic"}, "notes_on_the_results": {"notes": ["HSE06 puts the valence top at zone-boundary point k = (0.5, 0, 0), so the holes' masses may differ from these.", "The gap of these bands, 0.55 eV, is well under HSE06's, 2.12, but HSE06 can overstate the gaps of such compounds, so either may be the nearer.", "The real crystal may be a metal, without these band edges.", "The remaining notes are on the crystal's structure and ground state.", "The crystal's relaxation began in space group C2/m with 13 atoms in the primitive cell, and didn't keep that symmetry.", "Learned potentials relaxed some other structures of this formula and put them higher, and DFT didn't calculate them, so one may still be lower.", "In our tests on oxides of tetravalent or pentavalent Cr, so narrow a gap in r²SCAN with a U was typically a quarter of HSE06's. So it may be several times too narrow, though the only one that we could set against measurement was too wide."], "on_the_method": {"known_error": "We have no test on magnets or on bands as narrow as its electrons' and holes', whose masses depend strongly on the functional and the U, and whose real carriers often hop as small polarons."}}, "run_times": {"this_property": ["r²SCAN+U single point with band energies, 5 runs (13 atoms, 288 k-points, spin-polarised): from 21 s (bands at 1 k-point) to 38 s (bands at 320 k-points) on 16 vCPUs (AMD EPYC), summing to 2.7 min.", "BoltzTraP2, band interpolation and Boltzmann transport (13 atoms, 6 bands, 451 irreducible k-points): 7 s on 4 vCPUs (AMD EPYC).", "Together these used 44 vCPU-minutes."]}}